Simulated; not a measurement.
{"formula": "SrCN2", "space_group": "Pnma", "property": "point defect", "of": {"defect": "interstitial H"}, "method": {"name": "r²SCAN supercell at one k-point, searched from several starting structures in PBEsol, corrected for its size, and set against HSE06's band edges", "program": "VASP 6.6.1, with our DFT code for the band edges and the permittivity, and pydefect 0.10.1 for the correction", "known_error": "Hydrogen's levels were 0.07 eV from measured ones on average in eight semiconductors, though in wide gaps it came out deep where a shallow state is also seen; formation energies were 0.5 eV off for Schottky and Frenkel pairs, nearly all in halides, and a like calculation of neutral oxygen vacancies was 0.8 eV off."}, "notes": ["Charges from +1 to −1 were calculated, in a supercell of 64 atoms whose images lie 9.6 Å apart. There, at one mean-value k-point, away from Γ, VASP relaxed twelve defect structures with PBEsol, and then, with r²SCAN, the best at each charge that the defect held. A relaxation stops, often at its first step in the second functional, once it is predicted to gain under 4 meV more in the first or 8 meV in the second, and that gain is counted. One that runs out of steps may have up to 50 meV left. The size correction (after Kumagai and Oba) uses a static permittivity of 6.3 to 8.7 by axis.", "Only its likeliest places were calculated, so a lower one may have been missed. Only the nearest neighbours are listed, so longer bonds may be left out. HSE06 often makes so wide a gap too narrow, by a few tenths of an eV or, in the widest, by over 2 eV, so levels may lie further from one edge or both than is given, and one just inside the true gap may be missed. The edges' error also passes into the formation energies of charged states, and of those with a shallow or localised carrier.", "The remaining notes are on the crystal's structure and ground state.", "The gap in r²SCAN is typically 20 to 30% too narrow, by our tests."], "values": {"host_band_gap_eV": 4.84, "stable_charges": [1, -1], "transition_levels": [{"charges": "+1/-1", "above_valence_band_eV": 2.69, "below_conduction_band_eV": 2.15}], "formation_energy_with_fermi_level_at_valence_band_top_eV": {"+1": -0.56, "0": 2.76, "-1": 4.82}, "formation_energy_with_fermi_level_in_mid_gap_eV": 1.86, "growth_for_these_energies": {"favours_the_defect": "most", "chemical_potentials_from_elements_at_0_K_eV": {"H": -0.71}, "in_equilibrium_with": ["H₂ gas at 1000 K and 1 bar"]}}, "structure": {"cell": {"a": 12.448, "b": 3.966, "c": 5.401}, "sites": [["Sr", "4c", 0.1308, 0.25, 0.1131], ["C", "4c", 0.377, 0.25, 0.1143], ["N", "4c", 0.3274, 0.25, 0.9168], ["N", "4c", 0.4234, 0.25, 0.3151]], "relaxed_in": "r²SCAN", "starting_structure": "a calculated one from the Materials Project"}, "ground_state": {"method": "r²SCAN", "program": "our DFT code", "energy_above_hull_meV_per_atom": 0, "magnetic_order": "none"}, "notes_on_the_results": {"notes": ["Aligned by the mean electrostatic potential, HSE06's valence-band top lies 0.51 eV below r²SCAN's, and its conduction-band bottom 0.30 eV above r²SCAN's, whose gap is 4.02 eV with the supercell's settings. Unless it is said below, a deep level stays put while those edges move, so its depth changes by that edge's shift.", "The level (+1/−1) takes more than one electron at once (negative U), and there the charge 0 lies 0.63 eV higher.", "At a charge of +1, it has 1 N at 1.03 Å. At a charge of −1, it has 3 Sr at 2.35 to 2.37 Å, 4 N at 2.63 to 2.80 Å and 3 C at 2.76 to 2.86 Å.", "H₂ is taken as no richer than at 1000 K and 1 bar, and all else is at 0 K. With the Fermi level less than 0.56 eV above the valence-band top, or less than 0.02 eV below the conduction-band bottom, its energy is below zero, so it would form until it had pushed the Fermi level back."]}, "run_times": {"this_property": ["Our DFT code, r²SCAN single point (16 atoms, 40 k-points): 4 s on 4 vCPUs (Intel Xeon 6975P-C).", "Our DFT code, HSE06 single point with band energies (16 atoms, 30 k-points, bands at 4 k-points): 36 s on 16 vCPUs (AMD EPYC).", "Our DFT code, r²SCAN single point with band energies (16 atoms, 72 k-points, bands at 4 k-points): 8 s on 4 vCPUs (AMD EPYC 9R45).", "Our DFT code, r²SCAN DFPT Γ-point phonons, permittivity and Born charges with their ground state (16 atoms, 40 k-points, further k-points of its own for the field's response): 26 s on 16 vCPUs (AMD EPYC).", "pydefect, finite-size charge corrections, 13 runs: 2 to 3 s each on 4 vCPUs (AMD EPYC), summing to 33 s.", "Its runs, timed or not, include those on the perfect crystal, and any on an element, but not those behind its hull of competing phases."]}}